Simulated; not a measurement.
{"property": "capture of carriers at a defect's level", "host": "α-quartz SiO₂", "formula": "SiO2", "space_group": "P3_221", "defect": "Se on a site of O", "symbol": "Se_O", "level": "(+2/+1)", "method": "Every value is calculated by DFT, and not measured, in our plane-wave PAW DFT code. Each is under its method's name: the screened hybrid HSE06; DD-r²SCAN, which is r²SCAN with a share of 1/ε∞ = 0.417 of unscreened exact exchange; the middle-range hybrid HISS; or plain r²SCAN, whose gap is too narrow. The cell has 144 sites, on r²SCAN's lattice, with one mean-value k-point and smooth cutoffs centred on 510 eV (HSE06 and HISS) and 540 eV (DD-r²SCAN and r²SCAN). Each charge's start came from a search of many sites, shapes and spins in r²SCAN and HSE06. HSE06 relaxed those starts. To find two states that a downhill path joins, one charge's structure is then given the other charge and relaxed. Each method relaxed both states at those spins, and followed each along the line through the minima, with closed shells kept unpolarised. Lower electronic states were searched for at both minima's structures, and not at the other points. The points take a looser SCF tolerance than the default, which moved a test's energy by under 0.2 meV. Where the carrier leaves its orbital on the defect, the difference of the two curves is extended as a straight line. Levels have Kumagai and Oba's correction (Phys. Rev. B 89, 195205), and count from that method's own band edges. The ions beyond the cell are added, as a second vibration that a point charge displaces, to the relaxation energies, Huang–Rhys factors, light, barriers and cross-sections. Cross-sections follow Alkauskas, Yan and Van de Walle (Phys. Rev. B 90, 075202), on each method's anharmonic curves. All take HSE06's electron–phonon coupling with the bands within 26 meV of the edge, uncorrected for the cell's charge, and a point charge's Sommerfeld factor at HSE06's harmonic mean mass. That analysis is by our own code. There is no spin–orbit coupling, dispersion term, vibrational entropy or narrowing of the gap by vibrations.", "lab_check": {"result": "This kind missed most of the marks that were set before it was compared with measurements. Only its levels passed. The figures are HSE06's, mostly for Si, Ge and GaN, and no gate oxide or silicon nitride was checked.", "levels": "Passed in HSE06 and DD-r²SCAN, and missed in the other two. 55 of 57 were found, and missed by 0.13 eV on average (10% of the gap), and by up to 0.67. DD-r²SCAN's missed by 0.13, HISS's by 0.18 and r²SCAN's by 0.28. Differences within a host missed by 0.14 eV, which is 90% of their mean size, though those over 0.2 eV had the right sign in 93% of pairs. The only three in oxides (Ga₂O₃ and ZnO) were all about 0.4 eV too shallow (34 to 71% of their depth). HSE06's gaps of GaN and AlN are 8% too narrow, and the other hybrids' 5 to 16% too wide. Oxides' gaps may be further off.", "relaxation_energies": "Missed. 20 were too large by 0.17 eV on average (53% of the measured mean), as an offset and not a factor, and the other hybrids' were larger still. In GaN about 0.07 eV of that comes from how the measured ones are defined. Changes within a host were good to 28%, and those over 0.1 eV had the right sign in 96% of pairs. Ten phonon energies were 37% too low, largely as they leave out the ions beyond the cell.", "light": "Missed. All 16 energies were too low, by 0.45 eV on average (17%; DD-r²SCAN's missed by 12% and HISS's by 11%) and by up to 1.3 in ZnO, though changes over 0.2 eV within a host all had the right sign. Ten widths in GaN were within 11% on average, but their order was unreliable.", "cross_sections": "Missed badly. 30 of 44 got a value. The 16 that release under three times their relaxation energy were off by a median factor of 10, and by up to 10⁵. The other 14 were off by a median factor of about 6,000, and by up to 10¹⁰ or more, nearly all too low, as were all 7 at attractive centres.", "barriers": "Missed. The cross-sections' own had a value for only 11, which missed by 0.02 eV on average, or as much as their size. Of the 16 classical barriers on the curves, 8 were under 0.1 eV, and the rest were 0.12 to 2.3 eV. So a high barrier or a small cross-section here doesn't show that the real capture is slow."}, "known_error": "A random sample, of 69 levels of 25 defects, was repeated in HSE06 in a cell about twice as large, at one k-point. In gaps over 2 eV the levels moved by 0.3% of the gap on average, the relaxation energies by 1.5% of their mean and the barriers by 5% of theirs. In narrower gaps those were 1.3%, 7% and 27%, the last mostly in a few cases. Cross-sections typically moved under twofold, but at worst by over 10⁵ (in Ge). By the later, fuller set of those repeats, about one in nine distances between the minima, and one in seven Huang–Rhys factors, moved by 10% or more. Searching 26 crossings in all coordinates changed their barriers by about 20% of their mean, and lowered 5 by over 0.1 eV. In a small cell, VASP's HSE06 repeated 172 sums of the two relaxation energies to 0.3% of their mean in the wider gaps, and to 0.5% in the narrower. In one more it ended in another electronic state, and was 55% higher. A barrier that rests on an extended curve is rough. Searching 47 defects again, with three times the random moves, found a state that was over 0.1 eV lower at 5 of their 154 stable charges (3%), all in oxides.", "definitions": "Q is the mass-weighted distance along the straight line from the higher charge's minimum (x = 0) to the lower's (x = 1). A charge's relaxation energy is its energy at the other's structure above its own minimum. Its phonon energy is from the cell's curvature along Q about that minimum, and its Huang–Rhys factor counts the phonons in its relaxation. A barrier on the curves is the least classical energy at which the two states meet, with the carrier at its band's edge. Tunnelling or a crossing off the line can make a real activation energy far lower, and a repulsive centre's field adds to it. Marcus's is (released − λ)²/4λ, for the mean relaxation energy λ, where the two are within twofold. A capture is inverted if it releases more than the final charge's relaxation energy. Light's energies are vertical ones, between the level and that band's edge. They're given where they lie in the gap and both charges keep the carrier on the defect, and don't show that it glows. A width is at half height, for a Gaussian. It takes one vibration along the line for all those in the cell, and so is narrower than they would give wherever soft and stiff ones both take part. A cross-section is for direct capture by many phonons alone, into one final structure, and is the coefficient over √(3kT/m), with the density-of-states mass. It leaves out capture through excited or hydrogen-like states, other vibrations, Auger capture and light, so a real one can be far larger. The carrier is taken to be in its band, though many oxides trap holes by themselves. A host's atom between the sites, with an empty site beside it, has sometimes just swung aside by about 1 Å, with its bonds whole. A small v is a vacancy.", "notes_with_values_in_HSE06_unless_they_name_another_method": ["Some of these results are doubtful; see the notes after them."], "band_gap_eV": {"HSE06": 7.82, "DD-r²SCAN": 10.58, "HISS": 8.97, "r²SCAN": 6.61}, "level_above_valence_band_eV": {"HSE06": 1.0, "DD-r²SCAN": 2.67, "HISS": 1.67, "r²SCAN": 0.16}, "distance_between_the_minima_u½Å": {"HSE06": 8.69, "DD-r²SCAN": 9.02, "HISS": 8.96, "r²SCAN": 8.48}, "longest_move_of_an_atom_Å": {"HSE06": 1.14, "DD-r²SCAN": 1.16, "HISS": 1.15, "r²SCAN": 1.13}, "part_of_each_relaxation_energy_from_ions_beyond_the_cell_eV": 0.33, "states": [{"charge": 2, "net_spin_μB": 2, "structure_in_HSE06": "One Si lies between the sites, with 4 O at 1.58 to 1.77 Å. One Se lies 0.75 Å from a 2-fold site of O, with 1 Si at 2.32 Å and 4 O at 2.81 to 2.96 Å. A 4-fold site of Si is empty, 1.53 Å from the Si and 1.78 Å from the Se. Those two atoms are 3.22 Å apart.", "relaxation_is_a_rough_one_from_an_extended_curve_in": "HSE06 and r²SCAN", "relaxation_energy_eV": {"HSE06": 2.19, "DD-r²SCAN": 2.7, "HISS": 2.59, "r²SCAN": 2.05}, "phonon_energy_meV": {"HSE06": 53, "DD-r²SCAN": 54, "HISS": 53, "r²SCAN": 52}, "Huang_Rhys_factor": {"HSE06": 38.0, "DD-r²SCAN": 46.0, "HISS": 45.0, "r²SCAN": 36.0}}, {"charge": 1, "net_spin_μB": 1, "structure_in_HSE06": "One Se lies 0.72 Å from a 2-fold site of O, with 2 Si at 2.28 to 2.30 Å and 2 O at 2.89 to 2.92 Å.", "relaxation_energy_eV": {"HSE06": 1.76, "DD-r²SCAN": 1.71, "HISS": 1.74, "r²SCAN": 1.71}, "phonon_energy_meV": {"HSE06": 34, "DD-r²SCAN": 34, "HISS": 34, "r²SCAN": 34}, "Huang_Rhys_factor": {"HSE06": 44.0, "DD-r²SCAN": 44.0, "HISS": 44.0, "r²SCAN": 43.0}}], "electron_capture": {"reaction": "Se_O(+2) + e⁻ → Se_O(+1)", "centre": "attractive", "energy_released_eV": {"HSE06": 6.82, "DD-r²SCAN": 7.92, "HISS": 7.3, "r²SCAN": 6.45}, "barrier_rests_on_an_extended_curve_in": "HSE06, DD-r²SCAN, HISS and r²SCAN", "barrier_on_the_curves_eV": {"HSE06": "over 2.5", "DD-r²SCAN": "over 2.5", "HISS": "over 2.5", "r²SCAN": "over 2.5"}, "Marcus's_barrier_eV": {"HSE06": "over 2.5", "DD-r²SCAN": "over 2.5", "HISS": "over 2.5", "r²SCAN": "over 2.5"}, "emitted_light_eV": {"HSE06": 5.06, "DD-r²SCAN": 6.2, "HISS": 5.56, "r²SCAN": 4.73}, "no_cross_section": "No usable electron–phonon coupling was obtained."}, "hole_capture": {"reaction": "Se_O(+1) + h⁺ → Se_O(+2)", "centre": "repulsive", "energy_released_eV": {"HSE06": 1.0, "DD-r²SCAN": 2.67, "HISS": 1.67, "r²SCAN": 0.16}, "barrier_on_the_curves_eV": {"DD-r²SCAN": 0.0}, "Marcus's_barrier_eV": {"HSE06": 0.12, "DD-r²SCAN": 0.02, "HISS": 0.03, "r²SCAN": 0.39}, "absorbed_light_that_frees_the_carrier_eV": {"HSE06": 2.76, "DD-r²SCAN": 4.38, "HISS": 3.41, "r²SCAN": 1.87}, "no_cross_section": "No usable electron–phonon coupling was obtained."}, "agreement_between_methods": {"the_level_lies": {"in the gap's lower half": "HSE06, DD-r²SCAN, HISS and r²SCAN"}, "the_lower_barrier_on_the_curves_is": {"the hole's": "HSE06, DD-r²SCAN, HISS and r²SCAN"}, "the_electron's_capture_is": {"inverted": "HSE06, DD-r²SCAN, HISS and r²SCAN"}, "the_hole's_capture_is": {"not inverted": "HSE06, DD-r²SCAN, HISS and r²SCAN"}, "range_of_λ_among_the_hybrids_as_percent_of_its_mean": 11}, "atoms_in_HSE06": {"orbital_that_takes_the_carrier": "By Löwdin's projections at x = 0.5 and one k-point, which can make like atoms differ, it has 73% on Se1 (mostly p), and 0% on the half of the atoms that is furthest from the defect.", "bonds_and_near_distances_that_change_most_Å_from_+2_to_+1": ["O4–Si1 1.771 → 3.269", "Si1–Se1 3.218 → 2.298", "Si4–O4 1.796 → 1.621", "O4–Si3 1.777 → 1.619", "Si2–Se1 2.320 → 2.283", "Si5–O6 1.641 → 1.610"], "columns": "atom | place at x = 0, in Å from the defect's middle | move to x = 1, in Å | moments at x = 0 and 1, in μB | Bader charges likewise", "nearest_atoms": ["Si1 | 0.99 0.71 -0.99 | -0.79 -0.34 0.76 | 0.02 0.02 | 3.33 3.22", "Se1 | -0.92 -0.96 0.99 | -0.02 0.03 0.29 | 1.58 0.76 | 0.06 -0.64", "O1 | -0.18 1.77 -1.00 | -0.36 -0.07 0.35 | 0.01 0.00 | -1.66 -1.67", "O2 | 1.67 0.63 0.44 | -0.12 -0.04 0.14 | 0.02 0.02 | -1.67 -1.67", "O3 | 0.39 -0.70 -1.49 | -0.16 0.00 0.06 | 0.04 0.02 | -1.66 -1.67", "O4 | 2.27 1.02 -2.18 | 0.23 0.06 -0.28 | 0.00 0.00 | -1.70 -1.67", "Si2 | -2.82 0.03 1.88 | -0.07 0.05 0.02 | 0.05 0.03 | 3.22 3.23", "O5 | -1.12 -3.76 0.68 | 0.00 0.00 0.06 | 0.05 0.02 | -1.66 -1.67", "Si3 | 3.43 2.29 -1.73 | -0.01 -0.04 -0.10 | 0.00 0.00 | 3.33 3.35", "Si4 | 2.42 -0.06 -3.61 | 0.05 0.06 -0.06 | 0.00 0.00 | 3.33 3.35", "O6 | 4.14 2.83 -3.03 | 0.18 0.04 0.04 | 0.00 0.00 | -1.66 -1.67", "Si5 | 4.79 4.21 -3.66 | 0.07 0.04 0.01 | 0.00 0.00 | 3.35 3.35"]}, "curves_in_HSE06": {"columns": "x | Q in u½Å | the cell's energy in eV above its own minimum, of Se_O(+2) | of Se_O(+1). Brackets mark a point that the curve leaves out, as one charge's electrons are changing their state there or before it, and a dash one that wasn't obtained.", "points": ["-0.26 | -2.22 | 2.675 | (4.465)", "-0.20 | -1.78 | 1.457 | (3.180)", "-0.15 | -1.28 | 0.633 | (2.277)", "-0.11 | -0.92 | 0.284 | (1.867)", "0.00 | 0.00 | 0.000 | (1.426)", "0.10 | 0.87 | 0.145 | 1.399", "0.20 | 1.74 | 0.449 | 1.433", "0.30 | 2.61 | 0.783 | 1.452", "0.40 | 3.48 | 1.075 | 1.390", "0.50 | 4.35 | 1.295 | 1.224", "0.60 | 5.21 | 1.438 | 0.962", "0.70 | 6.08 | 1.526 | 0.647", "0.80 | 6.95 | 1.594 | 0.334", "0.90 | 7.82 | 1.677 | 0.095", "1.00 | 8.69 | (1.792) | 0.000", "1.12 | 9.78 | (2.080) | 0.188", "1.22 | 10.59 | – | 0.626", "1.32 | 11.46 | – | 1.422", "1.42 | 12.32 | – | 2.623"]}, "host_crystal": {"primitive_cell_Å": ["4.9192 0.0000 0.0000", "-2.4596 4.2602 0.0000", "0.0000 0.0000 5.4160"], "supercell_matrix": [[-2, 1, 0], [-2, -3, 0], [2, 1, 2]], "nearest_image_Å": 13, "means_over_directions_in_r²SCAN": {"optical_permittivity": 2.4, "static_permittivity": 4.5, "mean_longitudinal_optical_phonon_meV": 124}, "masses_of_one_band_and_valley_in_HSE06": {"electron": {"density_of_states": 0.49, "harmonic_mean": 0.49}, "hole": {"density_of_states": 4.2, "harmonic_mean": 3.0}}}, "notes_on_the_results": {"notes_with_values_in_HSE06_unless_they_name_another_method": ["This Se_O(+2) lies 0.09 eV above the lowest that was found at that charge, and so is metastable. The level between the two charges' lowest states is at 1.09 eV from the valence band's edge.", "In HSE06, DD-r²SCAN, HISS and r²SCAN the carrier changes its orbital on the defect between the minima. The curves keep to one orbital, so barriers beyond that change are less sure.", "In HSE06, DD-r²SCAN, HISS and r²SCAN an atom moves by over 0.6 Å, so one straight vibration describes the change only roughly.", "A level that involves a strongly relaxed state can depend on the cell. "]}, "run_times": ["HSE06 relaxation and search for lower electronic states in our DFT code, 4 runs (144 atoms): 19 to 34 s each on one H100.", "HSE06 in our DFT code: both charges' relaxations, the points of both curves, and the searches for lower electronic states (144 atoms): 255 s on one H100.", "HSE06 relaxation of the perfect supercell, and band edges in the primitive cell, in our DFT code (144 atoms): 15 s on one H200.", "HSE06 electron–phonon couplings with the band edges in our DFT code (144 atoms): 135 s on one H100.", "DD-r²SCAN in our DFT code: both charges' relaxations, the points of both curves, and the searches for lower electronic states (144 atoms): 419 s on one H100.", "DD-r²SCAN relaxation of the perfect supercell, and band edges in the primitive cell, in our DFT code (144 atoms): 14 s on one H200.", "HISS in our DFT code: both charges' relaxations, the points of both curves, and the searches for lower electronic states (144 atoms): 338 s on one H100.", "HISS relaxation of the perfect supercell, and band edges in the primitive cell, in our DFT code (144 atoms): 24 s on one H200.", "r²SCAN in our DFT code: both charges' relaxations, the points of both curves, and the searches for lower electronic states (144 atoms): 935 s on 32 vCPUs (AMD EPYC).", "r²SCAN relaxation of the perfect supercell, and band edges in the primitive cell, in our DFT code (144 atoms): 10 s on 32 vCPUs (AMD EPYC)."]}